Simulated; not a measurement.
{"film": "amorphous SiO₂", "gas": "CO", "method": "Plane-wave PAW DFT in VASP 6.6.1, at Γ, in fixed periodic cells with one neutral molecule or atom of the gas. The learned potential PET-MAD-S 1.6, with D3, proposed the sites and paths, and chose the optimiser's steps. Any structure here was then relaxed on r²SCAN+rVV10's own forces, with a cutoff of 400 eV and VASP's standard PAW datasets for most non-metals. Those settings also gave the vibrations, and leave multiple bonds such as N₂'s about 1% too long. Energies are single points at those structures, with more accurate datasets and a cutoff of 600 eV, in r²SCAN+rVV10, rev-vdW-DF2, PBE0-D3(BJ) and r²SCAN. The last lacks long-range dispersion, and any of them may prefer another site or path than the first's. Spin is assumed to be absent. Energies have no zero-point or thermal term, unless they say so.", "cells": "The film is modelled by 6 periodic cells, with no surface, which were chosen from 12 for a low energy, a wide gap and few dangling bonds. First the learned potential PET-MAD-S 1.6 quenched them from the melt at a median of about 80 K/ps, with springs to keep hot anions from pairing. r²SCAN, in an earlier build of our DFT code, then aged each by keeping whichever of over 100 local disturbances lowered it, and r²SCAN+rVV10 relaxed it to zero stress. This case tried 5 of them, with their atoms relaxed again in VASP.", "check_against_measurements": "This case has no verdict of its own. r²SCAN+rVV10's medians, with zero-point energy, were compared with measurements by marks that were set beforehand. For He, Ne, H₂, O₂, Ar and N₂ in plain, melt-quenched amorphous SiO₂ they're 0.07 eV from silica glass's heats of solution on average, and five bind too strongly. That passes the mark of 0.1 eV, but is 64% of their mean size, so it shows little more than that they're small. SiO₂ of ordinary density that was built by bond switching does the same.", "known_errors": "These are in r²SCAN+rVV10, with percentages of the values' mean size. A case's cells scatter by 0.12 eV (33%) on average, as a standard deviation, so a median of five is itself rough. In cells of 22 films, nearly all of light elements, eight k-points, relaxing at the final settings, or single points in a second code (our DFT code) each moved the value by at most 0.006 eV (under 2%) on average, as did eight copies of the cell with one molecule, in the learned potential. A harder search from another seed found a site more than 0.05 eV lower in 1 of 30 cells, by 0.38 eV (57% of that one).", "film_alone": {"atoms_in_a_cell": {"O": 72, "Si": 36}, "density_g_per_cm3": 2.27, "median_gap_at_Γ_eV": {"r²SCAN+rVV10": 6.23, "rev-vdW-DF2": 5.43, "PBE0-D3(BJ)": 8.24, "r²SCAN": 6.36}}, "definitions": "A cell's energy of solution is that of moving one molecule or atom from the vacuum to the lowest site found in that cell, and is negative where it binds. The gas has to stay whole, with no new covalent bond, though it may bind to a metal's ion, and H₂O, NH₃, HF and H₂ to any cation. The potential relaxed it from dozens of starts in each cell, and r²SCAN+rVV10 from the lowest few of those. A real film also has rare sites that cells so small lack, which could hold the first of a gas more tightly. The gas's vibrations are harmonic, with the film held. One whose force constant is negative or under 0.05 eV/Å² is listed as soft, and is raised to that wherever it's used. The film's strain energy is that of its atoms as they stand, with the gas taken away, minus the relaxed film's. Two of the film's atoms count as bonded up to 0.33 Å beyond their covalent radii's sum, but not a metal to a metal, Si or Ge, nor two cations that only share an edge. A bond is listed as broken or made only if their distance also changes by more than 0.5 Å.", "cells_with_a_value": 5, "free_gas_in_r²SCAN+rVV10": {"bonds_Å": [1.135], "wavenumbers_per_cm": [2190]}, "median_energy_of_solution_eV": {"r²SCAN+rVV10": -0.3, "rev-vdW-DF2": -0.28, "PBE0-D3(BJ)": -0.31, "r²SCAN": -0.1}, "methods_with_dispersion_agree": {"on_the_sign": true, "spread_eV": 0.03, "as_a_percent_of_r²SCAN+rVV10's": 10}, "r²SCAN+rVV10's_median_with_the_gas's_zero-point_energy_eV": -0.28, "by_cell": {"cell 1": {"energy_above_the_free_gas_eV": {"r²SCAN+rVV10": -0.3, "rev-vdW-DF2": -0.25, "PBE0-D3(BJ)": -0.3, "r²SCAN": -0.07}, "r²SCAN+rVV10": {"zero-point_energy_above_the_free_gas's_eV": 0.02, "gas's_wavenumbers_per_cm": [40, 50, 80, 100, 130, 2180], "gas's_bonds_Å": [1.136], "nearest_contacts_Å": "C···O 3.04, O···O 3.07, O···O 3.11, O···O 3.14, C···O 3.24, C···O 3.28", "gas's_Bader_charge": 0.0, "from_its_centre_to_the_untouched_film's_nearest_atom_Å": 3.07, "film's_largest_move_Å": "O 0.03", "film's_strain_energy_eV": 0.0, "film's_bonds_changed": "none", "gas's_atoms_from_its_centre_Å": "O -0.28 0.27 0.29; C 0.37 -0.37 -0.39", "film's_atoms_within_4_Å_of_that_centre": "O 2.22 2.04 -0.62; O -2.71 -0.57 -1.46; O 2.11 1.55 1.88; O 0.19 -2.75 1.80; O -2.63 1.04 2.10; O 0.22 -3.63 -0.67; O -1.75 -1.28 3.01; O 2.74 -1.02 2.34; O -3.33 1.72 -0.31; O -2.48 -2.84 -0.11; O -1.38 -2.53 -2.46; Si -2.69 -2.17 -1.57; O 2.40 -2.93 0.51; Si 2.62 2.66 0.83; Si 2.38 0.42 2.99; O 1.59 1.44 -3.21; Si 0.99 -3.67 0.73"}}, "cell 2": {"energy_above_the_free_gas_eV": {"r²SCAN+rVV10": -0.34, "rev-vdW-DF2": -0.33, "PBE0-D3(BJ)": -0.35, "r²SCAN": -0.12}, "r²SCAN+rVV10": {"zero-point_energy_above_the_free_gas's_eV": 0.02, "gas's_wavenumbers_per_cm": ["soft", 50, 60, 80, 110, 2180], "gas's_bonds_Å": [1.137], "nearest_contacts_Å": "C···O 3.23, C···O 3.34, O···O 3.40, O···O 3.50, C···O 3.52, O···O 3.55", "gas's_Bader_charge": 0.0, "from_its_centre_to_the_untouched_film's_nearest_atom_Å": 3.34, "film's_largest_move_Å": "O 0.03", "film's_strain_energy_eV": 0.0, "film's_bonds_changed": "none", "gas's_atoms_from_its_centre_Å": "O -0.25 0.08 0.41; C 0.33 -0.11 -0.55", "film's_atoms_within_4_Å_of_that_centre": "O 1.78 -2.58 1.16; O 2.73 2.03 -0.13; O -1.74 3.03 -0.73; O -0.44 -2.54 2.56; Si 1.16 -2.40 2.65; O 0.77 3.44 -1.44; O 1.54 -0.99 3.35; O 0.99 3.54 1.09; Si 1.87 3.42 -0.25; O -2.82 2.29 1.48"}}, "cell 3": {"energy_above_the_free_gas_eV": {"r²SCAN+rVV10": -0.37, "rev-vdW-DF2": -0.32, "PBE0-D3(BJ)": -0.38, "r²SCAN": -0.14}, "r²SCAN+rVV10": {"zero-point_energy_above_the_free_gas's_eV": 0.03, "gas's_wavenumbers_per_cm": [40, 50, 80, 120, 140, 2180], "gas's_bonds_Å": [1.137], "nearest_contacts_Å": "C···O 3.10, C···O 3.11, C···O 3.27, C···O 3.30, O···O 3.30, O···O 3.44", "gas's_Bader_charge": 0.0, "from_its_centre_to_the_untouched_film's_nearest_atom_Å": 3.2, "film's_largest_move_Å": "O 0.05", "film's_strain_energy_eV": 0.0, "film's_bonds_changed": "none", "gas's_atoms_from_its_centre_Å": "O 0.11 -0.47 -0.04; C -0.15 0.63 0.06", "film's_atoms_within_4_Å_of_that_centre": "O -1.22 0.81 -2.85; O 2.50 1.81 -1.06; O -1.85 -0.38 2.70; O 1.25 -0.71 3.05; O -3.33 0.67 0.83; O -2.18 -1.75 -2.47; Si -3.20 -0.59 1.84; O 2.81 -1.99 1.46; O 3.68 -0.47 -0.71; O -3.13 -1.97 1.02; O 0.60 -3.14 2.14; O 0.63 2.61 -2.76; Si -1.57 -0.64 -3.47; Si 1.78 -2.19 2.68; O -1.74 -3.51 -0.70"}}, "cell 4": {"energy_above_the_free_gas_eV": {"r²SCAN+rVV10": -0.29, "rev-vdW-DF2": -0.28, "PBE0-D3(BJ)": -0.31, "r²SCAN": -0.1}, "r²SCAN+rVV10": {"zero-point_energy_above_the_free_gas's_eV": 0.02, "gas's_wavenumbers_per_cm": [30, 40, 70, 80, 130, 2190], "gas's_bonds_Å": [1.136], "nearest_contacts_Å": "C···O 3.16, C···O 3.18, C···O 3.19, O···O 3.35, O···O 3.50, C···O 3.55", "gas's_Bader_charge": 0.0, "from_its_centre_to_the_untouched_film's_nearest_atom_Å": 3.26, "film's_largest_move_Å": "O 0.02", "film's_strain_energy_eV": 0.0, "film's_bonds_changed": "none", "gas's_atoms_from_its_centre_Å": "O 0.24 0.30 -0.30; C -0.32 -0.40 0.40", "film's_atoms_within_4_Å_of_that_centre": "O -3.14 0.85 -0.28; O 2.30 -1.97 1.35; O 0.68 -3.19 -0.72; O -2.24 0.17 -2.54; O 1.41 -1.71 -2.92; O -0.71 1.41 3.48"}}, "cell 5": {"energy_above_the_free_gas_eV": {"r²SCAN+rVV10": -0.28, "rev-vdW-DF2": -0.22, "PBE0-D3(BJ)": -0.26, "r²SCAN": -0.04}, "r²SCAN+rVV10": {"zero-point_energy_above_the_free_gas's_eV": 0.03, "gas's_wavenumbers_per_cm": [50, 70, 120, 140, 150, 2160], "gas's_bonds_Å": [1.138], "nearest_contacts_Å": "C···O 2.99, O···O 3.02, C···O 3.03, C···O 3.06, O···O 3.11, O···O 3.12", "gas's_Bader_charge": -0.01, "from_its_centre_to_the_untouched_film's_nearest_atom_Å": 3.05, "film's_largest_move_Å": "O 0.09", "film's_strain_energy_eV": 0.01, "film's_bonds_changed": "none", "gas's_atoms_from_its_centre_Å": "O 0.36 0.32 0.11; C -0.47 -0.42 -0.14", "film's_atoms_within_4_Å_of_that_centre": "O -0.02 1.01 -2.90; O 0.73 -0.37 3.02; O -1.69 -0.89 2.54; O 0.92 -2.79 -1.41; O -2.50 1.04 -1.90; O 3.35 -0.01 -0.68; O -1.19 3.14 -1.04; Si 2.08 0.54 2.89; O 3.04 -0.33 1.93; Si -2.60 2.35 -0.98; O 1.99 2.06 2.27; O -3.02 2.05 0.56; O 2.30 1.88 -2.24; Si -1.59 0.97 -3.25; Si -0.46 -1.35 3.50; Si 3.65 -0.96 0.58; O 3.05 -2.39 0.19; Si 3.46 1.50 -1.21"}}}, "run_times": ["r²SCAN+rVV10 relaxation and vibrations of the free gas, in VASP (2 atoms): 667 s on 16 vCPUs (AMD EPYC).", "single points in r²SCAN+rVV10, then rev-vdW-DF2, then r²SCAN, then PBE0-D3(BJ), in VASP, 16 runs (2 to 110 atoms): 187 to 1,884 s each on 16 vCPUs (AMD EPYC, Intel Xeon).", "r²SCAN+rVV10 relaxation of the film alone, in VASP, 7 runs (108 atoms): 171 to 620 s each on 16 vCPUs (AMD EPYC, Intel Xeon).", "the search for sites and paths with the learned potential PET-MAD-S 1.6, 5 runs (110 atoms): 2,446 to 6,010 s each on 16 vCPUs (AMD EPYC).", "r²SCAN+rVV10 relaxation of the gas at a site, in VASP, 19 runs (110 atoms): 178 to 1,219 s each on 16 vCPUs (AMD EPYC, Intel Xeon).", "r²SCAN+rVV10 search for the saddle at a top, in VASP, 18 runs (110 atoms): 356 to 1,814 s each on 16 vCPUs (AMD EPYC, Intel Xeon).", "r²SCAN+rVV10 relaxations from both sides of the highest top, in VASP, 5 runs (110 atoms): 1,115 to 1,996 s each on 16 vCPUs (AMD EPYC, Intel Xeon).", "single points in r²SCAN+rVV10, in VASP, 10 runs (108 atoms): 219 to 448 s each on 16 vCPUs (AMD EPYC, Intel Xeon).", "r²SCAN+rVV10 vibrations of the gas in the held film, in VASP, 10 runs (110 atoms): 609 to 1,110 s each on 16 vCPUs (AMD EPYC, Intel Xeon)."]}